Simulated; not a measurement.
{"formula": "La2CoO4", "space_group": "Cmce", "property": "lattice thermal conductivity", "of": {"temperature_K": 300}, "method": {"name": "harmonic phonons by finite displacements in r²SCAN+U", "program": "Our DFT code for the forces and phonopy 4.13 for the interpolation, with our own scripts for the force constants and sums", "known_error": "In our tests of r²SCAN, 11 of 136 crystals with a measured structure had an imaginary mode, and in 7 crystals whose lowest mode was at 20i to 73i cm⁻¹, VASP's lay within 9 cm⁻¹ of it."}, "notes": ["Wavevectors q are in the reciprocal axes of the conventional cell. After ≡ comes the shortest equivalent one.", "The remaining notes are on the crystal's structure and ground state.", "In our tests on oxides, the gap in r²SCAN with a U missed measured ones by 0.5 eV on average, and was about as often too wide as too narrow.", "r²SCAN+U can choose the wrong magnetic order, or give one to a crystal that really has none."], "structure": {"cell": {"a": 5.465, "b": 12.581, "c": 5.672}, "sites": [["La", "8f", 0, 0.1379, 0.4839], ["Co", "4a", 0, 0, 0], ["O", "8e", 0.25, 0.484, 0.25], ["O", "8f", 0, 0.1814, 0.0653]], "relaxed_in": "r²SCAN+U (U = 2.3 eV on Co)", "starting_structure": "a calculated one from the Open Quantum Materials Database"}, "values": {"conductivity_W_per_m_K": null}, "ground_state": {"method": "r²SCAN+U", "program": "our DFT code", "energy_above_hull_meV_per_atom": 13, "magnetic_order": "antiferromagnetic"}, "notes_on_the_results": {"notes": ["No conductivity was calculated, since the Boltzmann equation needs every phonon to be real.", "There are imaginary modes at 2 of the 6 wavevectors that were calculated. The lowest calculated mode is 35i cm⁻¹ at the zone-boundary point q = (1, 0, 0) ≡ (0, 1, 0). It has 63% of its kinetic energy on O and 37% on La, and moves the atoms mostly along a. O moves furthest. So the crystal would distort at 0 K, unless zero-point motion prevents it. Heat can make such a structure stable, which harmonic phonons can't show. The interpolation between the waves goes down to 46i cm⁻¹, which may be its own error."]}, "run_times": {"this_property": ["Our DFT code, r²SCAN+U single point, 62 runs (spin-polarised): from 41 s (14 atoms, 128 k-points) to 3.9 min (28 atoms, 64 k-points) on 16 vCPUs (AMD EPYC), summing to 1.7 h.", "Our DFT code, PBEsol+U single point, 4 runs (14 atoms, spin-polarised): from 11 s (36 k-points, light settings) to 18 s (48 k-points) on 4 vCPUs (AMD EPYC), summing to 59 s.", "Our DFT code, PBEsol+U single point (14 atoms, 200 k-points, spin-polarised): 19 s on 16 vCPUs (AMD EPYC).", "Our DFT code, PBEsol+U search for the lowest filling of the orbitals, 2 runs (14 atoms, 3×3×3 k-mesh, spin-polarised, light settings): 11 to 64 s each on 4 vCPUs (AMD EPYC).", "Our DFT code, PBEsol+U relaxation (14 atoms, 48 k-points, spin-polarised, 7 steps): 15 s on 16 vCPUs (AMD EPYC).", "Our DFT code, PBEsol+U single point with band energies, 2 runs (14 atoms, 200 k-points, spin-polarised): 13 s (bands at 10 k-points) and 15 s (bands at 88 k-points) on 16 vCPUs (AMD EPYC).", "Our DFT code, PBEsol+U DFPT permittivity and Born charges with their ground state (14 atoms, 96 k-points, 384-point k-mesh for the field's response in a reduced basis, spin-polarised): 4.1 min on 16 vCPUs (AMD EPYC).", "phonopy, phonon spectrum and thermal properties from given force constants (14 atoms): 4 s on 4 vCPUs (AMD EPYC).", "phonopy, phonon density of states from given force constants (14 atoms): 2 s on 4 vCPUs (AMD EPYC).", "Together these used 29 vCPU-hours."]}}